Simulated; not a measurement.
{"formula": "NaCrVSe4", "space_group": "Pm", "property": "Bader charges", "method": {"name": "r²SCAN, with Bader's analysis of the density", "program": "our DFT code", "known_error": "In our tests on over 100 crystals, our DFT code's and VASP's mean charges of an element differed by 0.01 e in the median, and by about 0.3 e at most, in perchlorates, where our DFT code's match a calculation with all the electrons."}, "notes": ["Sites are numbered by element in the order of the structure's list, and are given only where an element's atoms differ by 0.05 e or more.", "A Bader charge is not an oxidation state: in a salt it's usually smaller, and in an alloy it also counts how the atoms share the space.", "Our own script averages the atoms' charges, and gives any maximum of the density on a bond between two like atoms of a non-metal or metalloid to those atoms.", "The remaining notes are on the crystal's structure and ground state.", "r²SCAN can choose the wrong magnetic order, or give one to a crystal that really has none."], "caution": "The crystal's structure or ground state is in some doubt; see the notes after the results.", "values": {"mean_charges_e": {"Na": 0.86, "Cr": 1.24, "V": 1.45, "Se": -0.89}, "charges_of_unlike_sites_e": {"Se1": -0.86, "Se2": -0.85, "Se3": -0.93, "Se4": -0.92}, "mean_basin_volumes_Å3": {"Na": 10.4, "Cr": 10.4, "V": 10.1, "Se": 32.0}}, "structure": {"cell": {"a": 6.148, "b": 3.633, "c": 7.675, "beta": 110.05}, "sites": [["Na", "1a", 0, 0, 0], ["Cr", "1a", 0.1531, 0, 0.4937], ["V", "1b", 0.7022, 0.5, 0.4952], ["Se", "1a", 0.58, 0, 0.6748], ["Se", "1a", 0.7381, 0, 0.2785], ["Se", "1b", 0.0973, 0.5, 0.7093], ["Se", "1b", 0.2524, 0.5, 0.3065]], "relaxed_in": "r²SCAN", "starting_structure": "a calculated one, made by putting other elements into a structure from the Materials Project or the Crystallography Open Database and relaxing it with the learned potential PET-OMat"}, "ground_state": {"method": "r²SCAN", "program": "our DFT code", "energy_above_hull_meV_per_atom": 32, "magnetic_order": "ferromagnetic", "kind_of_order_is_decided_in_this_method": false}, "notes_on_the_results": {"notes": ["The remaining notes are on the crystal's structure and ground state.", "The magnetic order is undecided, since the lowest states are too close to rank with confidence.", "Calculated moments can open a gap as narrow as this crystal's in one that is really a metal, as r²SCAN's do in TaSe₂, though a real gap may also be wider."]}, "run_times": {"this_property": ["Our DFT code, r²SCAN single point with Bader charges (7 atoms, 576 k-points, spin-polarised): 2.1 min on 16 vCPUs (Intel Xeon)."]}}